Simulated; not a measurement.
{"formula": "ZnSe", "space_group": "R3m", "property": "Pockels effect", "method": {"name": "r²SCAN perturbation theory for χ⁽²⁾, the Raman tensors, the Born charges and the vibrations at Γ, in a clamped cell at 0 K and at low optical frequency", "program": "The DFT code, with our own scripts for combining those by Veithen, Gonze and Ghosez's formula", "known_error": "In our tests on ten bulk crystals with gaps over 1.5 eV in r²SCAN, a main entry was typically 16% from the measured one and 0.6 to 1.3 times it, but three or four times off against films of AlN and GaN, and other entries were rougher."}, "notes": ["r is in Voigt's notation, with x along a and z along c. Symmetry gives the entries that aren't listed, and all change sign in the inverted crystal.", "Each largest value is over all polarisations of the light and directions of the field. The field's sense, which isn't given, is the one that makes r positive, and its parts' signs follow that.", "A field E changes the refractive index n by −n³rE/2.", "The remaining notes are on the crystal's structure and ground state.", "The gap in r²SCAN is typically 20 to 30% too narrow, by our tests."], "structure": {"cell": {"a": 4.001, "c": 49.239}, "sites": [["Zn", "3a", 0, 0, 0], ["Zn", "3a", 0, 0, 0.1334], ["Zn", "3a", 0, 0, 0.2668], ["Zn", "3a", 0, 0, 0.4001], ["Zn", "3a", 0, 0, 0.5335], ["Se", "3a", 0, 0, 0.0499], ["Se", "3a", 0, 0, 0.1833], ["Se", "3a", 0, 0, 0.3166], ["Se", "3a", 0, 0, 0.45], ["Se", "3a", 0, 0, 0.5834]], "relaxed_in": "r²SCAN", "starting_structure": "a calculated one from the Alexandria database"}, "values": {"largest_r_pm_per_V": 2.73, "largest_n3r_pm_per_V": 43.9, "largest_n3r_over_the_permittivity_along_the_field_pm_per_V": 4.58, "of_the_largest_r": {"light_polarised": "along c", "field": "along c", "electrons_part_pm_per_V": 2.47, "ions_part_pm_per_V": 0.26, "clamped_permittivity_along_the_field": 9.57, "vibrations_that_give_most": [{"frequency_cm-1": 203, "part_pm_per_V": 0.26, "kinetic_energy": "55% on Zn and 45% on Se"}]}, "r_pm_per_V": {"r33": -2.73, "r13": 1.27, "r51": 1.23, "r22": -0.4}, "electrons_parts_pm_per_V": {"r33": -2.47, "r13": 1.06, "r51": 1.05, "r22": -0.37}, "ions_parts_pm_per_V": {"r33": -0.26, "r13": 0.21, "r51": 0.18, "r22": -0.03}, "refractive_indices_for_light_polarised": {"across c": 2.508, "along c": 2.525}}, "measured": ["Measured on ZnSe (F-43m): refractive index 2.4 (at 2500 nm).", "Measured on ZnSe (F-43m): refractive index 2.4 (mean value).", "Measured on ZnSe (cubic, F-43m): refractive index 2.6 (single crystal, at 633 nm)."], "ground_state": {"method": "r²SCAN", "program": "dft", "energy_above_hull_meV_per_atom": 0, "magnetic_order": "none"}, "notes_on_the_results": {"notes": ["The electrons' response keeps r²SCAN's own gap, which is about 1.9 eV on its k-mesh, though a mesh can miss the band edges. The cell is clamped, as above its acoustic resonances, so the part that a piezoelectric strain adds is left out.", "The product n³r is largest for about the same light and field as r.", "The ratio of n³r to the clamped permittivity along the field is largest for about the same light and field as r."]}, "run_times": {"this_property": ["r²SCAN DFPT Raman tensors and χ⁽²⁾ with their ground state (10 atoms, 49 k-points, 392-point k-mesh for the density and further k-points of its own for the field's response): 9.8 min on 16 vCPUs (Intel Xeon).", "r²SCAN DFPT Γ-point phonons, permittivity and Born charges with their ground state (10 atoms, 100 k-points, further k-points of its own for the field's response): 73 s on 16 vCPUs (Intel Xeon).", "Together these used 2.9 vCPU-hours."]}}